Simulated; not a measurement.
{"series": "on hydroxylated hexagonal La₂O₃(0001), with 10.0 OH per nm²: a precursor of Zr binds at O–H and loses NMe₂ as HNMe₂", "what_changes": "the rest of the precursor", "about": "These values are gathered from the members' own records, and the series may have further members that aren't given here. A pair of members is compared in the methods that have both. The methods disagree on it if two put it in opposite orders, each by more than any stated margin, and it's otherwise too close to tell if one is within that margin. Signs are counted likewise. A percentage is null where the mean size is within the margin. Agreement between methods doesn't show that they're right.", "quantities": [{"quantity": "the barrier from the lowest earlier minimum on the surface to the saddle, in eV", "methods_and_checks": ["Plane-wave PAW DFT on slabs in the DFT code, with no zero-point terms. A learned potential proposed the structures, r²SCAN+rVV10 converged them, and any other method is a single point on those. This sort of step missed our check against measurements. Against 4 measured apparent activation energies, of silanes with silica's OH and of water with Al–CH₃, with zero-point terms added, r²SCAN+rVV10 was off by 0.27 eV on average (31% of their mean size), and too low in 2. On the same structures the error was 0.26 eV (30%) in HSE06-D3(BJ), 0.28 eV (33%) in rev-vdW-DF2, 0.48 eV (56%) in RPBE. Of 5 differences over 0.3 eV between those cases, r²SCAN+rVV10 had the right sign in 3, and was off by 0.45 eV (55%) on average. One reference was measured in supercritical CO₂, and one is our slope through two measured rates. No barrier of a metal precursor, or on a nitride, was checked. As a rough test of energies, one molecule's ligand exchanges in r²SCAN+rVV10 released this share of a whole cycle's measured heat, which includes the film's condensation: 72% for Al₂O₃. RPBE has no dispersion term, so can put a state that dispersion binds, as it does a large adsorbed molecule, far too high. The methods' agreement is therefore also counted without it."], "members": [{"member": "Zr(NMe₂)₄", "note": "Its own record lists a doubt. Its largest rise ends at a product far above its lowest.", "r²SCAN+rVV10": 0.07, "HSE06-D3(BJ)": 0.08, "rev-vdW-DF2": 0.02, "RPBE": -0.04, "ωB97M-V": 0.15}, {"member": "ZrCp(NMe₂)₃", "note": "Its own record lists a doubt. Its largest rise ends at a product far above its lowest.", "r²SCAN+rVV10": 0.27, "HSE06-D3(BJ)": 0.28, "rev-vdW-DF2": 0.28, "RPBE": 0.28, "ωB97M-V": 0.31}], "agreement": {"margin": 0.03, "all methods but RPBE": {"on_each_member's_sign": {"agree": 1, "disagree": 0, "too_close_to_tell": 1}, "on_each_pair's_order": {"agree": 1, "disagree": 0}}, "all methods": {"on_each_member's_sign": {"agree": 1, "disagree": 1}, "on_each_pair's_order": {"agree": 1, "disagree": 0}}, "HSE06-D3(BJ) against r²SCAN+rVV10": {"on_each_member's_sign": {"agree": 2, "disagree": 0}, "on_each_pair's_order": {"agree": 1, "disagree": 0}, "mean_difference": 0.01, "mean_absolute_difference_as_percent_of_the_mean_size": 5.9, "mean_absolute_difference_in_changes_between_members_as_percent_of_their_mean_size": 0.0}, "rev-vdW-DF2 against r²SCAN+rVV10": {"on_each_member's_sign": {"agree": 1, "disagree": 0, "too_close_to_tell": 1}, "on_each_pair's_order": {"agree": 1, "disagree": 0}, "mean_difference": -0.02, "mean_absolute_difference_as_percent_of_the_mean_size": 17.6, "mean_absolute_difference_in_changes_between_members_as_percent_of_their_mean_size": 30.0}, "ωB97M-V against r²SCAN+rVV10": {"on_each_member's_sign": {"agree": 2, "disagree": 0}, "on_each_pair's_order": {"agree": 1, "disagree": 0}, "mean_difference": 0.06, "mean_absolute_difference_as_percent_of_the_mean_size": 35.3, "mean_absolute_difference_in_changes_between_members_as_percent_of_their_mean_size": 20.0}, "RPBE against r²SCAN+rVV10": {"on_each_member's_sign": {"agree": 1, "disagree": 1}, "on_each_pair's_order": {"agree": 1, "disagree": 0}, "mean_difference": -0.05, "mean_absolute_difference_as_percent_of_the_mean_size": 35.3, "mean_absolute_difference_in_changes_between_members_as_percent_of_their_mean_size": 60.0}}}, {"quantity": "the saddle's energy from the gas, in eV", "methods_and_checks": ["Plane-wave PAW DFT on slabs in the DFT code, with no zero-point terms. A learned potential proposed the structures, r²SCAN+rVV10 converged them, and any other method is a single point on those. This sort of step missed our check against measurements. Against 4 measured apparent activation energies, of silanes with silica's OH and of water with Al–CH₃, with zero-point terms added, r²SCAN+rVV10 was off by 0.27 eV on average (31% of their mean size), and too low in 2. On the same structures the error was 0.26 eV (30%) in HSE06-D3(BJ), 0.28 eV (33%) in rev-vdW-DF2, 0.48 eV (56%) in RPBE. Of 5 differences over 0.3 eV between those cases, r²SCAN+rVV10 had the right sign in 3, and was off by 0.45 eV (55%) on average. One reference was measured in supercritical CO₂, and one is our slope through two measured rates. No barrier of a metal precursor, or on a nitride, was checked. As a rough test of energies, one molecule's ligand exchanges in r²SCAN+rVV10 released this share of a whole cycle's measured heat, which includes the film's condensation: 72% for Al₂O₃. RPBE has no dispersion term, so can put a state that dispersion binds, as it does a large adsorbed molecule, far too high. The methods' agreement is therefore also counted without it."], "members": [{"member": "Zr(NMe₂)₄", "note": "Its own record lists a doubt. Its largest rise ends at a product far above its lowest.", "r²SCAN+rVV10": -2.1, "HSE06-D3(BJ)": -2.27, "rev-vdW-DF2": -1.7, "RPBE": 0.71, "ωB97M-V": -2.06}, {"member": "ZrCp(NMe₂)₃", "note": "Its own record lists a doubt. Its largest rise ends at a product far above its lowest.", "r²SCAN+rVV10": -1.17, "HSE06-D3(BJ)": -1.37, "rev-vdW-DF2": -0.84, "RPBE": 1.35, "ωB97M-V": -1.12}], "agreement": {"margin": 0.03, "all methods but RPBE": {"on_each_member's_sign": {"agree": 2, "disagree": 0}, "on_each_pair's_order": {"agree": 1, "disagree": 0}}, "all methods": {"on_each_member's_sign": {"agree": 0, "disagree": 2}, "on_each_pair's_order": {"agree": 1, "disagree": 0}}, "HSE06-D3(BJ) against r²SCAN+rVV10": {"on_each_member's_sign": {"agree": 2, "disagree": 0}, "on_each_pair's_order": {"agree": 1, "disagree": 0}, "mean_difference": -0.185, "mean_absolute_difference_as_percent_of_the_mean_size": 11.3, "mean_absolute_difference_in_changes_between_members_as_percent_of_their_mean_size": 3.2}, "rev-vdW-DF2 against r²SCAN+rVV10": {"on_each_member's_sign": {"agree": 2, "disagree": 0}, "on_each_pair's_order": {"agree": 1, "disagree": 0}, "mean_difference": 0.365, "mean_absolute_difference_as_percent_of_the_mean_size": 22.3, "mean_absolute_difference_in_changes_between_members_as_percent_of_their_mean_size": 7.5}, "ωB97M-V against r²SCAN+rVV10": {"on_each_member's_sign": {"agree": 2, "disagree": 0}, "on_each_pair's_order": {"agree": 1, "disagree": 0}, "mean_difference": 0.045, "mean_absolute_difference_as_percent_of_the_mean_size": 2.8, "mean_absolute_difference_in_changes_between_members_as_percent_of_their_mean_size": 1.1}, "RPBE against r²SCAN+rVV10": {"on_each_member's_sign": {"agree": 0, "disagree": 2}, "on_each_pair's_order": {"agree": 1, "disagree": 0}, "mean_difference": 2.67, "mean_absolute_difference_as_percent_of_the_mean_size": 163.0, "mean_absolute_difference_in_changes_between_members_as_percent_of_their_mean_size": 31.2}}}, {"quantity": "the adsorption energy, in eV", "methods_and_checks": ["Plane-wave PAW DFT on slabs in the DFT code, with no zero-point terms. A learned potential proposed the structures, r²SCAN+rVV10 converged them, and any other method is a single point on those. This sort of step missed our check against measurements. Against 4 measured apparent activation energies, of silanes with silica's OH and of water with Al–CH₃, with zero-point terms added, r²SCAN+rVV10 was off by 0.27 eV on average (31% of their mean size), and too low in 2. On the same structures the error was 0.26 eV (30%) in HSE06-D3(BJ), 0.28 eV (33%) in rev-vdW-DF2, 0.48 eV (56%) in RPBE. Of 5 differences over 0.3 eV between those cases, r²SCAN+rVV10 had the right sign in 3, and was off by 0.45 eV (55%) on average. One reference was measured in supercritical CO₂, and one is our slope through two measured rates. No barrier of a metal precursor, or on a nitride, was checked. As a rough test of energies, one molecule's ligand exchanges in r²SCAN+rVV10 released this share of a whole cycle's measured heat, which includes the film's condensation: 72% for Al₂O₃. RPBE has no dispersion term, so can put a state that dispersion binds, as it does a large adsorbed molecule, far too high. The methods' agreement is therefore also counted without it."], "members": [{"member": "Zr(NMe₂)₄", "note": "Its own record lists a doubt. Its largest rise ends at a product far above its lowest.", "r²SCAN+rVV10": -2.16, "HSE06-D3(BJ)": -2.35, "rev-vdW-DF2": -1.72, "RPBE": 0.75, "ωB97M-V": -2.21}, {"member": "ZrCp(NMe₂)₃", "note": "Its own record lists a doubt. In its adsorbed state a bond of the surface's own has already changed. Its largest rise ends at a product far above its lowest.", "r²SCAN+rVV10": -1.44, "HSE06-D3(BJ)": -1.65, "rev-vdW-DF2": -1.12, "RPBE": 1.06, "ωB97M-V": -1.42}], "agreement": {"margin": 0.03, "all methods but RPBE": {"on_each_member's_sign": {"agree": 2, "disagree": 0}, "on_each_pair's_order": {"agree": 1, "disagree": 0}}, "all methods": {"on_each_member's_sign": {"agree": 0, "disagree": 2}, "on_each_pair's_order": {"agree": 1, "disagree": 0}}, "HSE06-D3(BJ) against r²SCAN+rVV10": {"on_each_member's_sign": {"agree": 2, "disagree": 0}, "on_each_pair's_order": {"agree": 1, "disagree": 0}, "mean_difference": -0.2, "mean_absolute_difference_as_percent_of_the_mean_size": 11.1, "mean_absolute_difference_in_changes_between_members_as_percent_of_their_mean_size": 2.8}, "rev-vdW-DF2 against r²SCAN+rVV10": {"on_each_member's_sign": {"agree": 2, "disagree": 0}, "on_each_pair's_order": {"agree": 1, "disagree": 0}, "mean_difference": 0.38, "mean_absolute_difference_as_percent_of_the_mean_size": 21.1, "mean_absolute_difference_in_changes_between_members_as_percent_of_their_mean_size": 16.7}, "ωB97M-V against r²SCAN+rVV10": {"on_each_member's_sign": {"agree": 2, "disagree": 0}, "on_each_pair's_order": {"agree": 1, "disagree": 0}, "mean_difference": -0.015, "mean_absolute_difference_as_percent_of_the_mean_size": 1.9, "mean_absolute_difference_in_changes_between_members_as_percent_of_their_mean_size": 9.7}, "RPBE against r²SCAN+rVV10": {"on_each_member's_sign": {"agree": 0, "disagree": 2}, "on_each_pair's_order": {"agree": 1, "disagree": 0}, "mean_difference": 2.71, "mean_absolute_difference_as_percent_of_the_mean_size": 150.3, "mean_absolute_difference_in_changes_between_members_as_percent_of_their_mean_size": 56.9}}}, {"quantity": "the reaction energy, in eV", "methods_and_checks": ["Plane-wave PAW DFT on slabs in the DFT code, with no zero-point terms. A learned potential proposed the structures, r²SCAN+rVV10 converged them, and any other method is a single point on those. This sort of step missed our check against measurements. Against 4 measured apparent activation energies, of silanes with silica's OH and of water with Al–CH₃, with zero-point terms added, r²SCAN+rVV10 was off by 0.27 eV on average (31% of their mean size), and too low in 2. On the same structures the error was 0.26 eV (30%) in HSE06-D3(BJ), 0.28 eV (33%) in rev-vdW-DF2, 0.48 eV (56%) in RPBE. Of 5 differences over 0.3 eV between those cases, r²SCAN+rVV10 had the right sign in 3, and was off by 0.45 eV (55%) on average. One reference was measured in supercritical CO₂, and one is our slope through two measured rates. No barrier of a metal precursor, or on a nitride, was checked. As a rough test of energies, one molecule's ligand exchanges in r²SCAN+rVV10 released this share of a whole cycle's measured heat, which includes the film's condensation: 72% for Al₂O₃. RPBE has no dispersion term, so can put a state that dispersion binds, as it does a large adsorbed molecule, far too high. The methods' agreement is therefore also counted without it."], "members": [{"member": "Zr(NMe₂)₄", "note": "Its own record lists a doubt. Its largest rise ends at a product far above its lowest.", "r²SCAN+rVV10": -2.39, "HSE06-D3(BJ)": -2.62, "rev-vdW-DF2": -2.02, "RPBE": -0.54, "ωB97M-V": -2.52}, {"member": "ZrCp(NMe₂)₃", "note": "Its own record lists a doubt. Its largest rise ends at a product far above its lowest.", "r²SCAN+rVV10": -1.93, "HSE06-D3(BJ)": -2.2, "rev-vdW-DF2": -1.63, "RPBE": -0.11, "ωB97M-V": -2.0}], "agreement": {"margin": 0.03, "all methods but RPBE": {"on_each_member's_sign": {"agree": 2, "disagree": 0}, "on_each_pair's_order": {"agree": 1, "disagree": 0}}, "all methods": {"on_each_member's_sign": {"agree": 2, "disagree": 0}, "on_each_pair's_order": {"agree": 1, "disagree": 0}}, "HSE06-D3(BJ) against r²SCAN+rVV10": {"on_each_member's_sign": {"agree": 2, "disagree": 0}, "on_each_pair's_order": {"agree": 1, "disagree": 0}, "mean_difference": -0.25, "mean_absolute_difference_as_percent_of_the_mean_size": 11.6, "mean_absolute_difference_in_changes_between_members_as_percent_of_their_mean_size": 8.7}, "rev-vdW-DF2 against r²SCAN+rVV10": {"on_each_member's_sign": {"agree": 2, "disagree": 0}, "on_each_pair's_order": {"agree": 1, "disagree": 0}, "mean_difference": 0.335, "mean_absolute_difference_as_percent_of_the_mean_size": 15.5, "mean_absolute_difference_in_changes_between_members_as_percent_of_their_mean_size": 15.2}, "ωB97M-V against r²SCAN+rVV10": {"on_each_member's_sign": {"agree": 2, "disagree": 0}, "on_each_pair's_order": {"agree": 1, "disagree": 0}, "mean_difference": -0.1, "mean_absolute_difference_as_percent_of_the_mean_size": 4.6, "mean_absolute_difference_in_changes_between_members_as_percent_of_their_mean_size": 13.0}, "RPBE against r²SCAN+rVV10": {"on_each_member's_sign": {"agree": 2, "disagree": 0}, "on_each_pair's_order": {"agree": 1, "disagree": 0}, "mean_difference": 1.83, "mean_absolute_difference_as_percent_of_the_mean_size": 85.0, "mean_absolute_difference_in_changes_between_members_as_percent_of_their_mean_size": 6.5}}}]}